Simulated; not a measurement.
{"formula": "C13H13AgN4O3S", "space_group": "P-1", "property": "orbital make-up of the electronic states", "method": {"name": "r²SCAN+rVV10, with Löwdin's projections of the states", "program": "our DFT code", "known_error": "In our tests on 61 crystals, our DFT code and VASP agreed within 0.05 eV on a centre and 1 point on a share nine times in ten, but another choice of orbitals often changes a share by 10 to 60% of itself, and typically moves a centre by 0.1 eV, or by 0.3 for an early metal's d and 0.7 for a metal's p."}, "notes": ["Our DFT code projects the states on free atoms' orbitals, made orthogonal by Löwdin's method, and our own script averages over energy, so counts and shares are approximate.", "A shell's centre is the mean energy of the middle 80% of its filled states, over all its element's atoms, and its marks are the means around their 10% and 90% points. Its count includes its share of the bonds, so a formally empty shell has one too.", "What a shell has below the lowest energy that is counted, as in the 2s bands of N, O and F, is left out, so its count can be short.", "Energies are from the valence-band top, and states are counted down to −12 eV. A shell may have gaps between its marks, so its centre is a mean and needn't be a level. Weight in a distant band can pull a mark far out, and the centre too.", "The shares of the highest filled and the lowest empty state are means over any states that are degenerate with them. Those within 0.3 eV can differ, since a flatter band nearby can outweigh that state.", "The rest of the states lies in shells that aren't named, such as most elements' outer s, or in no orbital, as between the atoms. Most metals' empty p shells aren't projected on, so their neighbours' counts and shares take in part of that weight.", "The remaining notes are on the crystal's structure and ground state.", "r²SCAN+rVV10 puts Cu's and Ag's filled d levels too high, so such a compound's gap is typically 0.6 to 1.1 eV too narrow, and can close."], "structure": {"cell": {"a": 7.561, "b": 9.616, "c": 9.992, "alpha": 100.94, "beta": 90.21, "gamma": 104.96}, "sites": [["Ag", "2i", 0.1649, 0.0363, 0.4192], ["C", "2i", 0.0067, 0.2512, 0.1043], ["C", "2i", 0.0199, 0.1562, 0.192], ["C", "2i", 0.1183, 0.3948, 0.135], ["C", "2i", 0.1194, 0.7985, 0.0155], ["C", "2i", 0.1769, 0.7397, 0.4898], ["C", "2i", 0.2098, 0.6461, 0.5709], ["C", "2i", 0.2351, 0.4384, 0.2514], ["C", "2i", 0.2385, 0.3379, 0.3333], ["C", "2i", 0.3276, 0.7034, 0.6858], ["C", "2i", 0.3748, 0.9403, 0.6274], ["C", "2i", 0.4046, 0.2988, 0.881], ["C", "2i", 0.4155, 0.8533, 0.7142], ["C", "2i", 0.4567, 0.0862, 0.1683], ["O", "2i", 0.1235, 0.1453, 0.7207], ["O", "2i", 0.1618, 0.4094, 0.787], ["O", "2i", 0.3674, 0.3139, 0.6267], ["N", "2i", 0.1329, 0.1985, 0.3034], ["N", "2i", 0.2369, 0.9247, 0.0328], ["N", "2i", 0.2561, 0.8852, 0.5195], ["N", "2i", 0.3478, 0.9561, 0.1507], ["H", "2i", 0.0623, 0.9567, 0.8285], ["H", "2i", 0.0835, 0.7002, 0.3997], ["H", "2i", 0.1132, 0.4695, 0.0673], ["H", "2i", 0.1105, 0.7274, 0.0899], ["H", "2i", 0.1433, 0.5298, 0.5464], ["H", "2i", 0.323, 0.2724, 0.9667], ["H", "2i", 0.3248, 0.5484, 0.2804], ["H", "2i", 0.3261, 0.3665, 0.4259], ["H", "2i", 0.3495, 0.6314, 0.752], ["H", "2i", 0.437, 0.0575, 0.6465], ["H", "2i", 0.4508, 0.1567, 0.0957], ["H", "2i", 0.484, 0.2192, 0.8505], ["H", "2i", 0.4953, 0.4094, 0.9079], ["S", "2i", 0.2522, 0.2923, 0.7426]], "relaxed_in": "r²SCAN+rVV10", "starting_structure": "a measured one from the Crystallography Open Database"}, "values": {"filled_shells": {"Ag 4d": {"electrons_per_atom": 9.8, "centre_eV": -2.02, "lower_mark_eV": -3.7, "upper_mark_eV": -0.7}, "C 2p": {"electrons_per_atom": 2.7, "centre_eV": -5.57, "lower_mark_eV": -9.8, "upper_mark_eV": -2.0}, "O 2p": {"electrons_per_atom": 4.9, "centre_eV": -3.15, "lower_mark_eV": -6.9, "upper_mark_eV": -1.0}, "N 2p": {"electrons_per_atom": 3.3, "centre_eV": -4.59, "lower_mark_eV": -8.6, "upper_mark_eV": -0.9}, "H 1s": {"electrons_per_atom": 0.7, "centre_eV": -6.32, "lower_mark_eV": -9.8, "upper_mark_eV": -3.4}, "S 3p": {"electrons_per_atom": 1.4, "centre_eV": -6.53, "lower_mark_eV": -7.2, "upper_mark_eV": -4.5}}, "shares_within_0.3_eV_of_the_valence_band_top_percent": {"Ag 4d": 49, "N 2p": 19, "O 2p": 6, "C 2p": 6, "H 1s": 2, "the rest": 17}, "shares_within_0.3_eV_of_the_conduction_band_bottom_percent": {"C 2p": 82, "N 2p": 14, "the rest": 3}, "shares_of_the_highest_filled_state_percent": {"Ag 4d": 51, "N 2p": 23, "C 2p": 6, "H 1s": 2, "O 2p": 1, "the rest": 17}, "shares_of_the_lowest_empty_state_percent": {"C 2p": 85, "N 2p": 12, "the rest": 3}}, "ground_state": {"method": "r²SCAN+rVV10", "program": "our DFT code", "energy_above_hull_meV_per_atom": 281, "magnetic_order": "none"}, "run_times": {"this_property": ["Our DFT code, r²SCAN+rVV10 single point with density of states (70 atoms, 36 k-points, 288-point k-mesh for the density of states): 3.5 min on 16 vCPUs (AMD EPYC)."]}}